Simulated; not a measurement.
{"formula": "TlAg2RuF8", "space_group": "P2/m", "property": "relaxed structure and formation energy", "method": {"name": "r²SCAN", "program": "our DFT code", "known_error": "On oxides and halides in our tests, it missed measured formation enthalpies by 0.07 eV per atom and volumes by 1% on average. Its competing phases and elements may have used any of our builds. Put on one zero, their energies agreed within 0.13 meV per atom in nine of ten, but about one magnetic run in fifty ended in another state."}, "notes": ["The values with spin–orbit coupling rest on a further run, with no atom moved and the spins started along c. All the others leave it out. In our tests on six compounds, our DFT code and VASP differed by 0.01 eV per atom on average in the coupling's effect on the formation energy.", "The hull is built from a list of measured and predicted phases of these elements, in the same method. Most of those were relaxed by a learned potential and then loosely by DFT, which in a few left the potential's cell as it was.", "In our tests the cohesive energies of 22 transition metals missed by 0.4 eV per atom on average, and a compound carries its elements' errors in proportion.", "Without spin–orbit coupling, which lowers free atoms of Tl, Pb, Bi and Po, the cohesive energy is too high.", "A label such as F1 counts that element's sites, in the structure's order.", "The formation energy is relative to hcp Tl, fcc Ag, hcp Ru and F₂ molecules.", "Our list of phases has no other structure of this formula, so none was compared.", "Without a U, r²SCAN can turn an insulating oxide or halide with moments into a metal.", "The magnetic orders were compared without spin–orbit coupling, which is strong on Ru, and can change which is lowest.", "r²SCAN can give a metal moments that are too large, or that the real one lacks, and can choose the wrong order."], "caution": "Some of these results are doubtful; see the notes after them.", "structure": {"cell": {"a": 4.59, "b": 7.773, "c": 5.291, "beta": 101.42}, "sites": [["Tl", "1a", 0, 0, 0], ["Ag", "2l", 0.5, 0.2353, 0.5], ["Ru", "1b", 0, 0.5, 0], ["F", "2m", 0.5718, 0, 0.2691], ["F", "2n", 0.3681, 0.5, 0.2386], ["F", "4o", 0.1207, 0.3256, 0.7939]], "relaxed_in": "r²SCAN", "before_relaxation": {"source": "a calculated one from the Alexandria database", "space_group": "P2/m", "cell": {"a": 4.913, "b": 7.617, "c": 5.504, "beta": 91.96}, "sites": [["Tl", "1a", 0, 0, 0], ["Ag", "2l", 0.5, 0.2463, 0.5], ["Ru", "1b", 0, 0.5, 0], ["F", "2m", 0.3982, 0, 0.2628], ["F", "2n", 0.305, 0.5, 0.2319], ["F", "4o", 0.159, 0.3143, 0.8073]]}}, "values": {"formation_energy_eV_per_atom": -1.7, "energy_above_hull_meV_per_atom": 77, "cohesive_energy_eV_per_atom": 3.46, "band_gap_eV": 0.0, "states_at_fermi_level_per_eV_per_atom": 0.21, "unenhanced_sommerfeld_coefficient_mJ_per_K2_per_mol_of_atoms": 0.5, "density_g_per_cm3": 6.04, "volume_Å3_per_atom": 15.42, "magnetic_order": "antiferromagnetic", "kind_of_order_is_decided_in_this_method": false, "net_moment_μB_per_formula_unit": 0.0, "formation_energy_with_spin_orbit_eV_per_atom": -1.684, "band_gap_with_spin_orbit_eV": 0.0, "states_at_fermi_level_with_spin_orbit_per_eV_per_atom": 0.24, "dimensions_of_bonding": 3, "is_polar": false, "nearest_neighbours_Å": {"Ru–F": 1.89, "Ag–F": 2.26, "Tl–F": 2.65}, "neighbours": {"Tl": "8 F (2 at 2.65, 2 at 2.73 and 4 at 2.85 Å)", "Ag": "6 F (2 at 2.26, 2 at 2.49 and 2 at 2.65 Å) [2 more F at 3.05 Å]", "Ru": "6 F (4 at 1.89 and 2 at 1.90 Å) [RuF₆ octahedron, angles 87 to 93°]", "F1": "2 Ag at 2.26 Å (108° apart) and 2 Tl at 2.65 and 2.73 Å", "F2": "1 Ru at 1.90 Å and 2 Ag at 2.49 Å", "F3": "1 Ru at 1.89 Å, 1 Ag at 2.65 Å and 1 Tl at 2.85 Å"}, "shortest_distances_of_other_pairs_Å": {"Tl–Ag": 3.63, "Ag–Ag": 3.66, "Ag–Ru": 3.75, "Tl–Ru": 3.89}, "lowest_mixture_of_other_formulas": [{"formula": "TlRuF6", "space_group": "R-3", "share_of_atoms": 0.564, "formation_energy_eV_per_atom": -2.085, "structure_is_from": "our own calculations"}, {"formula": "Ag5F4", "space_group": "C2/m", "share_of_atoms": 0.231, "formation_energy_eV_per_atom": -1.064, "structure_is_from": "our own calculations"}, {"formula": "AgRuF6", "space_group": "R-3", "share_of_atoms": 0.103, "formation_energy_eV_per_atom": -1.849, "structure_is_from": "Alexandria"}, {"formula": "TlAg2F5", "space_group": "Pnma", "share_of_atoms": 0.103, "formation_energy_eV_per_atom": -1.617, "structure_is_from": "Alexandria"}], "energy_above_that_mixture_meV_per_atom": 77}, "notes_on_the_results": {"notes": ["DFT reaches this structure both by itself and after a learned potential has taken the relaxation's first steps. No distortion of lower symmetry was looked for, except any that an order of spins or orbitals brings, so the crystal may be unstable against one.", "The states at the Fermi level are averaged over about 0.1 eV. Its bands overlap so little that this average may be what gives it most of them, so they and the Sommerfeld coefficient are only rough.", "The crystal's relaxation moved far from the starting structure.", "Through its 8 F, Tl shares edges with 2 Tl, 4 Ag and 2 Ru, and corners with 4 Ag. Through its 6 F, Ag shares edges with 2 Tl and 2 Ag, and corners with 2 Tl and 4 Ru. Through its 6 F, Ru shares edges with 2 Tl, and corners with 8 Ag.", "The magnetic order is undecided, since the lowest states are too close to rank with confidence.", "Any gap is under 0.05 eV, as the valence and conduction bands touch or nearly do. They are at most 0.02 eV apart.", "With spin–orbit coupling any gap is at most 0.02 eV."]}, "run_times": {"relaxation_and_ground_state": ["The learned potential PET-MAD, first guess at the structure, which DFT may not use (12 atoms): 13 s on 4 vCPUs (Intel Xeon).", "Our DFT code, r²SCAN single point, 3 runs (12 atoms): from 18 s (168 k-points, light settings) to 29 s (48 k-points, spin-polarised) on 4 vCPUs (Intel Xeon), summing to 73 s.", "Our DFT code, r²SCAN single point, 26 runs (spin-polarised, light settings): from 5 s (12 atoms, 126 k-points) to 62 s (48 atoms, 48 k-points) on 16 vCPUs, summing to 7.8 min.", "Our DFT code, r²SCAN relaxation, 10 runs (spin-polarised): from 14 s (12 atoms, 90 k-points, 3 steps) to 2.9 min (24 atoms, 90 k-points, 20 steps) on 16 vCPUs (Intel Xeon), summing to 11 min.", "Our DFT code, r²SCAN single point with band energies, 2 runs (24 atoms, 256 k-points, spin-polarised): 75 s (bands at 22 k-points) and 2.6 min (bands at 194 k-points) on 16 vCPUs (Intel Xeon).", "Our DFT code, r²SCAN single point with density of states (24 atoms, 63 k-points, 504-point k-mesh for the density of states, spin-polarised): 54 s on 16 vCPUs (Intel Xeon).", "Our DFT code, r²SCAN+SOC single point with density of states (24 atoms, 63 k-points, 504-point k-mesh for the density of states): 29 min on 16 vCPUs (Intel Xeon).", "Our DFT code, r²SCAN+SOC single point with band energies (24 atoms, 63 k-points, bands at 12 k-points): 53 s on 16 vCPUs (Intel Xeon).", "Together these used 14 vCPU-hours."]}}